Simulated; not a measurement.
{"step": "Ru(Me-amd)(CO)* → Ru(CO)* + Me-amd*", "abbreviations": {"Me-amd": "N,N'-dimethylacetamidinate, C4H9N2"}, "face": "CsCl-type RuSi(110)", "about": "Part of a network of reactions for the thermal atomic layer deposition of RuSi on itself. The slab was cut from the crystal at rev-vdW-DF2's lattice (a = 2.931 Å), and is 6.3 Å thick, with its lowest 50% of atoms held and Ru and Si outermost. In rev-vdW-DF2 it had the lowest surface energy of 8 endings of 5 low-index faces that aren't polar, each in its smallest cell, at chemical potentials midway between those of the film's equilibria with its two neighbouring solids. In rev-vdW-DF2's tests of this slab with Cl, CO and an adatom, a finer k-mesh than the energies' moved an energy of adsorption by up to 0.03 eV (1.5%), a wider cell (where the site was the same) by 0.02 eV (1.1%), and more held layers by 0.04 eV (2.2%), where the percentages are of those energies' mean size. The film is taken to be this form of the crystal, though it may grow in another, or be amorphous.", "method": "Plane-wave PAW DFT in our DFT code. rev-vdW-DF2 made the structures and vibrations, from starts that learned potentials proposed, and r²SCAN+rVV10, optB88-vdW and RPBE are single points on those structures. optB88-vdW is close kin to rev-vdW-DF2, so their agreement shows little, and RPBE has no dispersion, so it binds large fragments too weakly. A star marks what is adsorbed. Each fragment is alone in its cell on a clean face, where a film that grows is crowded and rough. Energies are electronic, with no zero-point energy unless they say so. The slab is Ru32Si32, with its lowest 32 atoms held, in a cell of 0.97 nm² by 25 Å, with a dipole correction. Its k-mesh is 2×2 shifted for structures and 3×3 for energies, which are extrapolated from a Gaussian smearing of 0.2 eV. Each energy had a search for lower electronic states. rev-vdW-DF2's also tested for a magnet, and the other methods have spin only where it found one. Wavenumbers are with the slab held still, so by the reduced mass the stretch of a bond to one of its atoms is too low, by up to about half where that atom is much the lighter. Reactants and products are each at their lowest found, and apart, from runs that aren't among those timed here. Atoms count as bonded within 1.22 times the sum of their covalent radii plus 0.1 Å, and hollows of different stacking aren't told apart.", "search": "The learned potential PET-MAD began 32 scans, and refined the lowest, which it also tried at 24 other places. Another learned potential climbed from 32 copies of the lowest tops. DFT tried 4 of the lowest paths, and a lower one may exist. Moves between sites and conformers are taken to be faster than the step. One calculator jumped between all these structures, which is the likely cause of any warning on its trajectory's energy.", "known_errors": ["Against 15 barriers of small molecules on Ru, Rh, Ir and NiAl, derived from measurements (three are those of functionals that match molecular beams, one of them RPBE), the mean absolute error was 0.41 eV (46% of the mean size) in rev-vdW-DF2, 0.50 (55%) in r²SCAN+rVV10, 0.35 (39%) in optB88-vdW and 0.16 (18%) in RPBE. On average rev-vdW-DF2 put the 7 from the gas 0.56 eV (77%) too low, the 5 splittings on the surface 0.29 eV (31%) too low and the 3 recombinations 0.28 eV (22%) too high. In rev-vdW-DF2, 29 differences between them of over 0.2 eV (0.87 on average) were 58% off, and 86% had the right sign. So rev-vdW-DF2 missed our pass mark (0.2 eV and 25%, with differences under 50% off and 85% right in sign). RPBE met it. Trends between faces are barely tested. No measured case had a halogen, a precursor or a large ligand, or was on Mo or a silicide.", "In all 26 whole reactions that were checked against tabulated enthalpies (of metal halides, carbonyls and RuO₄), all four methods put the way from the gaseous precursor to the film too far uphill, by a mean 1.6 to 1.9 eV a molecule (47% to 57% of the mean size). Their spread doesn't show this error, and how it's shared among the steps is unknown.", "A random 162 steps were searched again on PET-MAD alone, about three times as hard and from another seed. In rev-vdW-DF2 its top was over 0.1 eV lower (about 14% of a typical barrier) in 24, and that much higher in 11. Only 10 of the lower ones were converged saddles that lead to the products, and those were at most 0.5 eV lower.", "As a test of the program alone, VASP made r²SCAN+rVV10 single points on the same structures for 1099 steps of smaller fragments without spin. Its barriers differed from our DFT code's by a mean 0.004 eV (0.6% of their mean size), and by at most 0.03."], "outcome": "The top is a saddle that was converged on DFT's forces, with a negative curvature along its mode. DFT relaxations from its two sides gave the structures before and after it. Those could stop at 0.05 eV/Å, so either may be a shelf and no true minimum.", "top_above_the_reactants_eV": {"rev-vdW-DF2": 0.83, "r²SCAN+rVV10": 0.93, "optB88-vdW": 0.79, "RPBE": 0.76, "range": "0.17 eV, 21% of their mean size (0.14 eV without RPBE)"}, "reaction_energy_eV": {"rev-vdW-DF2": 0.68, "r²SCAN+rVV10": 0.72, "optB88-vdW": 0.67, "RPBE": 0.41, "range": "0.31 eV, 50% of their mean size (0.05 eV without RPBE)", "signs": "agree"}, "rates": {"about": "By transition-state theory, at kT/h over the highest in free energy of the top and the two sides, with no tunnelling, diffusion or count of equivalent paths. Where two fragments meet, a constant is per site, and is to be multiplied by both coverages. The adsorbate's atoms vibrate harmonically on a rigid slab, with imaginary modes and those under 50 cm⁻¹ raised to that, which understates the entropy of what is loosely bound.", "°C": [200, 300, 400], "forward": {"rev-vdW-DF2_zero_point_change_to_the_top_eV": -0.01, "rev-vdW-DF2_prefactor_over_the_top_at_300_°C_per_s": "3.3e+12", "log10_rate_constant_per_s": {"rev-vdW-DF2": [3.8, 5.3, 6.4], "r²SCAN+rVV10": [2.8, 4.5, 5.7], "optB88-vdW": [4.3, 5.7, 6.8], "RPBE": [4.6, 6.0, 7.0], "range": [1.8, 1.5, 1.3], "range_without_RPBE": [1.5, 1.2, 1.1]}}, "backward": {"rev-vdW-DF2_zero_point_change_to_the_top_eV": -0.01, "rev-vdW-DF2_prefactor_over_the_top_at_300_°C_per_s": "1.4e+12", "log10_rate_constant_per_s": {"rev-vdW-DF2": [10.6, 10.8, 11.0], "r²SCAN+rVV10": [9.9, 10.3, 10.6], "optB88-vdW": [11.0, 11.2, 11.3], "RPBE": [8.5, 9.1, 9.6], "range": [2.5, 2.1, 1.7], "range_without_RPBE": [1.1, 0.9, 0.7]}}}, "in_rev-vdW-DF2": {"apart": {"Ru(Me-amd)(CO)*": "Ru to 2 Ru and 2 Si; N to 1 Ru (×2)", "Ru(CO)*": "Ru to 2 Ru and 2 Si", "Me-amd*": "N to 1 Ru (×2)"}, "along_the_path": {"before": {"eV_against_the_top_on_the_structures_mesh": -0.84, "parting_Ru1–N12_Å": 2.14, "bonded": "Ru to 2 Ru and 2 Si; N to 1 Ru (×2)"}, "top": {"eV_against_the_top_on_the_structures_mesh": 0.0, "parting_Ru1–N12_Å": 3.05, "bonded": "Ru to 2 Ru and 2 Si; N to 1 Ru; N to 1 Ru and 1 Si"}, "after": {"eV_against_the_top_on_the_structures_mesh": -0.21, "parting_Ru1–N12_Å": 4.31, "bonded": "Ru to 2 Ru and 2 Si; N to 1 Ru; N to 1 Si"}}, "at_the_top": {"bonds_to_the_slab_Å": {"Ru1–Si(s)": [2.28, 2.31], "Ru1–Ru(s)": [2.76, 2.8], "N6–Ru(s)": [2.12], "N12–Ru(s)": [2.27], "N12–Si(s)": [2.28]}, "own_bonds_Å": {"C2–N6": 1.46, "N6–C7": 1.32, "C7–C8": 1.51, "C7–N12": 1.38, "N12–C13": 1.47, "Ru1–C17": 1.87, "C17–O18": 1.17}, "bader_charge_e": -1.13, "bader_charges_e": {"Ru1": -0.35, "C2": 0.32, "N6": -1.1, "C7": 0.97, "C8": 0.02, "N12": -1.12, "C13": 0.31, "C17": 0.79, "O18": -1.14}, "work_function_eV": {"clean": 5.14, "with_it": 4.08}, "d_band_centre_of_the_bonded_atoms_when_clean_eV": -1.33, "largest_move_of_a_slab_atom_Å": 0.26, "wavenumbers_cm-1": "105i 42 60 63 108 112 118 158 172 178 185 202 222 246 258 294 395 421 433 457 491 518 542 603 792 951 999 1019 1074 1086 1098 1124 1127 1301 1351 1376 1400 1410 1419 1424 1433 1447 1464 1512 1887 2890 2907 2946 2948 2967 2994 2998 3028 3061", "structure_Å": "Ru1 0.00 0.00 1.65; C2 3.70 2.36 2.85; H3 2.81 3.01 2.97; H4 4.46 2.94 2.30; H5 4.11 2.12 3.84; N6 3.38 1.16 2.07; C7 2.97 0.08 2.70; C8 2.70 0.12 4.19; H9 3.62 -0.06 4.77; H10 2.31 1.10 4.48; H11 1.97 -0.64 4.48; N12 2.82 -1.10 2.02; C13 2.68 -2.31 2.85; H14 3.33 -2.26 3.74; H15 1.64 -2.49 3.15; H16 3.01 -3.18 2.26; C17 -1.26 0.83 2.74; O18 -2.08 1.34 3.41; Si(s) 0.88 1.37 0.01; Si(s) -0.96 -1.29 0.03; Ru(s) 1.86 -1.15 -0.04; Ru(s) -1.72 1.30 -0.13; Ru(s) 3.43 1.26 -0.04; Si(s) 4.25 -1.19 0.25"}}, "run_times": ["a search for a fragment's poses with the learned potential PET-MAD (82 atoms): 1,096 s on 16 vCPUs (Intel Xeon).", "a search for a step's saddles with the learned potential PET-MAD (82 atoms): 1,904 s on 16 vCPUs (Intel Xeon).", "rev-vdW-DF2 search for a saddle and its ends in our DFT code, with the learned potential PET-MAD choosing the steps, 2 runs (82 atoms): 342 to 1,020 s each on 16 vCPUs (AMD EPYC, Intel Xeon).", "rev-vdW-DF2 relaxation of a slab in our DFT code (64 atoms): 22 s on 16 vCPUs (AMD EPYC).", "rev-vdW-DF2 single point on a slab in our DFT code, with a search for lower electronic states, 3 runs (64 to 82 atoms): 13 to 590 s each on 16 vCPUs (AMD EPYC, Intel Xeon).", "r²SCAN+rVV10 single point on a slab in our DFT code, with a search for lower electronic states, 2 runs (64 to 82 atoms): 79 to 239 s each on 16 vCPUs (AMD EPYC).", "optB88-vdW single point on a slab in our DFT code, with a search for lower electronic states, 2 runs (64 to 82 atoms): 22 to 30 s each on 16 vCPUs (AMD EPYC).", "RPBE single point on a slab in our DFT code, with a search for lower electronic states, 2 runs (64 to 82 atoms): 19 to 39 s each on 16 vCPUs (AMD EPYC).", "searches for saddles and their ends with a learned potential, and not DFT (82 atoms): 38 s on one shared H100.", "rev-vdW-DF2 force constants of an adsorbate by finite differences in our DFT code, 3 runs (82 atoms): 549 to 1,426 s each on 16 vCPUs (Intel Xeon)."]}